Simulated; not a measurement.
{"formula": "BiTa2O6F", "space_group": "Imma", "property": "lattice thermal conductivity", "of": {"temperature_K": 300}, "method": {"name": "harmonic phonons by finite displacements in r²SCAN", "program": "Our DFT code for the forces and phonopy 4.13 for the interpolation, with our own scripts for the force constants and sums", "known_error": "In our tests of r²SCAN, 11 of 136 crystals with a measured structure had an imaginary mode, and in 7 crystals whose lowest mode was at 20i to 73i cm⁻¹, VASP's lay within 9 cm⁻¹ of it."}, "notes": ["The vibrations are calculated without spin–orbit coupling, which can shift them with such heavy atoms.", "The remaining notes are on the crystal's structure and ground state.", "With spin–orbit coupling a gap in r²SCAN is usually too narrow, so it needn't be nearer the real one than the gap without."], "caution": "Some of these results are doubtful; see the notes after them.", "structure": {"cell": {"a": 7.305, "b": 7.511, "c": 10.423}, "sites": [["Bi", "4a", 0, 0, 0], ["Ta", "4b", 0, 0, 0.5], ["Ta", "4c", 0.25, 0.25, 0.25], ["O", "4e", 0, 0.25, 0.1774], ["O", "4e", 0, 0.25, 0.5526], ["O", "16j", 0.2025, 0.0641, 0.3793], ["F", "4e", 0, 0.25, 0.8848]], "relaxed_in": "r²SCAN", "starting_structure": "a calculated one from the Materials Project"}, "values": {"conductivity_W_per_m_K": null}, "ground_state": {"method": "r²SCAN", "program": "our DFT code", "energy_above_hull_meV_per_atom": 75, "magnetic_order": "none"}, "notes_on_the_results": {"notes": ["No conductivity was calculated, since the Boltzmann equation needs every phonon to be real.", "There are imaginary modes at 5 of the 5 wavevectors that were calculated. The lowest calculated mode is 156i cm⁻¹ at Γ. It has 60% of its kinetic energy on O and 37% on Bi, and moves the atoms mostly along a. O moves furthest. So the crystal would distort at 0 K, unless zero-point motion prevents it. Heat can make such a structure stable, which harmonic phonons can't show.", "The remaining notes are on the crystal's structure and ground state.", "Without spin–orbit coupling, a wide gap in r²SCAN of an oxide of Bi is typically within about 10% of the measured edge of absorption."]}, "run_times": {"this_property": ["Our DFT code, r²SCAN single point (20 atoms, 4×4×4 k-mesh): 13 s on 4 vCPUs (AMD EPYC).", "Our DFT code, r²SCAN single point, 86 runs: from 7 s (20 atoms, 4×4×4 k-mesh) to 55 s (40 atoms, 32 k-points) on 16 vCPUs, summing to 29 min.", "Our DFT code, r²SCAN DFPT permittivity and Born charges with their ground state (20 atoms, 72 k-points, further k-points of its own for the field's response): 57 s on 4 vCPUs (Intel Xeon 6975P-C).", "phonopy, phonon spectrum and thermal properties from given force constants (20 atoms): 6 s on 4 vCPUs (AMD EPYC).", "phonopy, phonon density of states from given force constants (20 atoms): 3 s on 4 vCPUs (AMD EPYC).", "Together these used 7.9 vCPU-hours."]}}